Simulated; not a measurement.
{"formula": "Ba2Ti6O11N2", "space_group": "C2/m", "property": "spin–orbit splittings at the band edges", "method": {"name": "r²SCAN with spin–orbit coupling", "program": "dft", "known_error": "In our tests on 11 semiconductors with no atom heavier than tellurium, r²SCAN's split-off energies were typically 5% under the measured ones (in Carrier and Wei, arXiv:cond-mat/0403409), while its gaps are usually too narrow, and its spin splittings have had only one test against measurement (Sakano et al., arXiv:1205.3005)."}, "notes": ["The bands, and so the gap, were made self-consistent with spin–orbit coupling, with no atom moved.", "The crystal has an inversion, which with time reversal keeps every level twofold, so no band's spins are split.", "Coordinates of k are in the reciprocal axes of the conventional cell.", "The remaining notes are on the crystal's structure and ground state.", "The gap in r²SCAN is typically 20 to 30% too narrow, by our tests."], "values": {"r²SCAN_gap_without_the_coupling_eV": 1.94, "r²SCAN_gap_with_the_coupling_eV": 1.94, "valence_top_at": "Γ", "conduction_bottom_at": "near k = (0.08, 0.15, −0.03)", "valence_spin_splitting_meV": 0, "valence_spin_splitting_coefficient_α_eV_Å": 0, "conduction_spin_splitting_meV": 0, "conduction_spin_splitting_coefficient_α_eV_Å": 0}, "structure": {"cell": {"a": 15.149, "b": 3.915, "c": 9.172, "beta": 98.81}, "sites": [["Ba", "4i", 0.455, 0, 0.2355], ["Ti", "4i", 0.1216, 0, 0.0872], ["Ti", "4i", 0.1725, 0, 0.4417], ["Ti", "4i", 0.242, 0, 0.7582], ["O", "2a", 0, 0, 0], ["O", "4i", 0.0753, 0, 0.2876], ["O", "4i", 0.1271, 0, 0.6169], ["O", "4i", 0.1615, 0, 0.9085], ["O", "4i", 0.2428, 0, 0.2291], ["O", "4i", 0.3616, 0, 0.8913], ["N", "4i", 0.2962, 0, 0.5799]], "relaxed_in": "r²SCAN", "starting_structure": "a calculated one from the Alexandria database"}, "ground_state": {"method": "r²SCAN", "program": "dft", "energy_above_hull_meV_per_atom": 26, "magnetic_order": "none"}, "notes_on_the_results": {"notes": ["Without the coupling, neither edge is a threefold level that lies clear of the other bands, so no split-off energy is given.", "The remaining notes are on the crystal's structure and ground state.", "Another structure of this formula, one from the Materials Project in space group Cm, lies 10 meV per atom below the crystal."]}, "run_times": {"this_property": ["r²SCAN+SOC single point with band energies (21 atoms, 36 k-points, with a search for the band edges over many further k-points): 21 s on 16 vCPUs (AMD EPYC)."]}}